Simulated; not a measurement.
{"formula": "ZrCuAl", "space_group": "Imm2", "property": "optical response and colour of a metal", "method": {"name": "r²SCAN", "program": "dft", "known_error": "In our tests on 21 metals, its reflectance near 633 nm missed the measured one by 4 percentage points in the median, but by 19 to 28 in copper, TiN and AuAl₂, and in an earlier test by 38 in VN."}, "notes": ["The spectrum is that of independent particles, without local fields or spin–orbit coupling. The free electrons' damping isn't calculated, but taken as 0.1 eV. The transitions between bands are smeared by 0.1 eV, and their lifetimes, which would smooth peaks and dips, are left out.", "A reflectance is a flat surface's at normal incidence, and the colour is that of its mirror reflection in daylight. They and ε are means over polarisations. The film is free-standing and has that mean ε, and the sunlight is AM1.5G. The sphere is far smaller than the wavelength, and a value for a range is a mean over photon energy.", "r²SCAN puts the filled d bands of Cu too high, so any transitions from them begin too low, in a true metal by some tenths of an eV.", "The lowest plasmon is taken as the first energy at which ε₁ rises through zero with an ε₂ under 2, or under 5 if that zero is sharp. The strongest peak of energy loss can lie far higher. Over 8 eV ε₁ often grazes zero, so the plasmon can be many eV wide, and another zero could have counted. Its energy hasn't been tested against measurement."], "values": {"unscreened_plasma_energy_of_free_electrons_eV": 3.63, "least_unscreened_plasma_energy_over_polarisations_eV": 2.93, "polarisation_of_plasmon_and_onset": "along b", "lowest_plasmon_eV": 15.33, "interband_onset_eV": null, "reflectance_percent": {"450 nm": 42, "550 nm": 47, "633 nm": 48, "650 nm": 49}, "permittivity_at_633_nm": {"ε1": 1.1, "ε2": 15}, "interband_ε2": {"0.5 eV": 44, "0.75 eV": 36, "1 eV": 31, "1.25 eV": 21, "1.5 eV": 20, "2 eV": 15, "3 eV": 11, "5 eV": 12}, "colour_CIELAB": {"L*": 74, "a*": 0, "b*": 5, "C*": 5}, "sunlight_absorbed_by_an_opaque_piece_percent": 47, "daylight_through_a_10_nm_film_percent": 31, "width_of_hyperbolic_range_eV": 0.0, "absorption_of_a_small_sphere_in_water_um2_per_um3": {"400 to 700 nm": 17, "700 to 1350 nm": 6.5}, "mean_interband_ε2_from_800_to_2500_nm": 30}, "structure": {"cell": {"a": 4.218, "b": 6.507, "c": 7.328}, "sites": [["Zr", "2a", 0, 0, 0], ["Zr", "2b", 0, 0.5, 0.0422], ["Cu", "4d", 0, 0.2126, 0.353], ["Al", "4d", 0, 0.2702, 0.6853]], "relaxed_in": "r²SCAN", "starting_structure": "a calculated one from the Alexandria database"}, "ground_state": {"method": "r²SCAN", "program": "dft", "energy_above_hull_meV_per_atom": 48, "magnetic_order": "none"}, "notes_on_the_results": {"notes": ["The free electrons' plasma energy is 3.63 eV (2.9 along a, 4.2 along b and 3.7 along c). The plasmon is given for light polarised along b, where the crystal conducts best. That polarisation's ε₁ first rises through zero at 0.85 eV, but with an ε₂ of 41 that is too damped to count as a plasmon. The lowest zero that is sharp, or has little loss, is the plasmon at 15.33 eV.", "Up to 8 eV, the mean ε₂ of the transitions between bands has a local peak of 13 at 4.8 eV. For light polarised along b, the ε₂ of the transitions between bands is already over 1 at 0.3 eV, the lowest energy that is looked at, so no onset is given. A clear window, in which it stays under 1 just above the plasmon, is looked for only where the plasmon lies under 5 eV.", "At 633 nm, by axis, ε is 4.0 + 15i along a, −2.3 + 17i along b and 1.6 + 15i along c. Depending on the polarisation, it reflects 45% along a, 54% along b and 47% along c, a contrast of 9 points.", "The absorption of a small sphere of it in water has no strong, clear peak between 0.5 and 5 eV, but rises to 42 μm² per μm³ by 5 eV. The sphere's plasmon needs ε₁ near −3.5 and a small ε₂.", "From 1.20 eV to 2.88 eV, ε₁ is negative for one polarisation and positive for another, and that is the widest of several such stretches. But to count as hyperbolic it has to be larger in size than ε₂ in both, and no such range is 0.05 eV wide. Within that stretch it comes nearest at 1.40 eV, where ε is 2.7 + 17i along a, −8.1 + 26i along b and 5.2 + 19i along c.", "The remaining notes are on the crystal's structure and ground state.", "The crystal lies 48 meV per atom above another structure of this formula, one from Alexandria in space group P-62m."]}, "run_times": {"this_property": ["r²SCAN single point with independent-particle optics (6 atoms, 576 k-points, 288-point k-mesh for the optics, 76 bands, k·p interpolation between the k-points): 1.9 min on 4 vCPUs (Intel Xeon)."]}}